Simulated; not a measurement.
{"material": "amorphous In₆₂Zn₂₄Al₁₄ oxide", "family": "amorphous oxide semiconductors", "design": {"base": "In", "second": "Al", "second_percent": 14, "third": "Zn", "third_percent": 24, "fourth": null, "fourth_percent": 0}, "nominal_atomic_percent": {"Al": 5.88, "In": 26.05, "O": 57.98, "Zn": 10.08}, "method": "One cell of this glass, which learned potentials quenched from the melt and DFT then relaxed. One cell's values scatter about the glass's. Springs kept the hot anions from pairing. So fast a quench leaves more disorder than a real glass has, and the composition may really crystallise or unmix. VASP then calculated the cells in r²SCAN+rVV10 at one k-point, without spin. A cell counts as relaxed if no force is over 0.15 eV/Å. A learned potential proposes how the ions follow a strain or a field, and directions in which it slides are pinned. That can leave one cell's modulus a fifth too high. The moduli are Voigt's averages, an upper bound. Neighbours are counted within 1.32 times the cation's usual distance to its three nearest anions, and their means are over the cations. The mean bond length averages each kind of bond's median. The formation energy is from the elements' crystals and molecules, whose runs had their own cutoff and k-meshes, with no correction. The electrons' responses are plain r²SCAN's. ε∞ is from our DFT code, by perturbation theory on a 3×3×3 mesh, with the cells as VASP had relaxed them. The ions' part of κ is VASP's, with Born charges from a finite field at one k-point. The spectrum is VASP's, of independent electrons on a 3×3×3 mesh, with the empty bands raised by HSE06's shift. Tauc's line is fitted where α is 30,000 to 200,000 per cm, and no gap is given where it ends well below the cells' lowest transitions. The index is at 633 nm, from our DFT code's ε∞, with that spectrum's dispersion.", "check_against_measurements": {"summary": "Against measurements on dense films and bulk glasses of oxides and oxynitrides, this method's mean error, and its root-mean-square error in a change, were: density 1% low and 5% (45 cases); Young's modulus 18% low and 21% (29 cases); index 1% high and 3% (34 cases); dielectric constant κ 3% low and 37% (76 cases); Tauc gap 13% low and 23% (31 cases, and 1 with no value). Over amorphous materials of all sorts, they were 1% high and 2% for 50 bond lengths, and 1% high and 13% for 53 coordination numbers. No formation energy or thermal conductivity was compared. Those cases had ε∞ from VASP's finite field at one k-point, so the index and κ with our DFT code's ε∞ haven't been compared with measurements.", "properties": {"density": {"bar": "met", "least_change_taken_as_resolved": "12%"}, "Young's modulus": {"bar": "missed, with an error in a change of 21% (23% among films), against a bar of 11% and 64% for predicting no change", "least_change_taken_as_resolved": "26%"}, "refractive index": {"bar": "missed, with an error in a change of 4.1% among films, against a bar of 3.5% and 19% for predicting no change", "least_change_taken_as_resolved": "7%"}, "dielectric constant κ": {"bar": "missed, with an error in a change of 37% (45% among films), against a bar of 15% and 90% for predicting no change", "least_change_taken_as_resolved": "57%"}, "mean bond length": {"bar": "missed, with an error in a change of 2.7% among films, against a bar of 2% and 22% for predicting no change", "least_change_taken_as_resolved": "4%"}, "mean coordination number": {"bar": "missed, with an error in a change of 13% (15% among films), against a bar of 10% and 69% for predicting no change", "least_change_taken_as_resolved": "17%"}}}, "atoms_in_the_cell": {"Al": 6, "In": 26, "O": 58, "Zn": 10}, "density_g_per_cm3": 6.159, "youngs_modulus_gpa": 100.815, "mean_coordination": 5.119, "mean_bond_length_angstrom": 2.078, "formation_energy_ev_per_atom": -1.941, "static_dielectric_constant": 16.692, "refractive_index": 2.114, "bulk_modulus_gpa": 110.163, "shear_modulus_gpa": 37.409, "electronic_dielectric_constant": 4.223, "hse06_gap_between_levels_at_gamma_ev": 2.313, "failures": [], "structure_from_the_learned_potential": {"cubic_cell_side_angstrom": 10.857, "positions_angstrom": {"Al": [[8.113, 8.44, 2.599], [1.229, 9.104, 0.509], [8.551, 5.646, 10.293], [9.926, 2.14, 5.87], [5.191, 7.303, 2.791], [2.753, 1.676, 8.988]], "In": [[5.543, 6.652, 7.786], [4.338, 6.357, 10.809], [6.827, 0.536, 2.225], [8.978, 10.599, 4.945], [9.25, 8.962, 10.24], [5.961, 9.277, 5.136], [7.812, 0.765, 8.065], [1.666, 0.325, 4.424], [0.396, 3.556, 3.326], [5.703, 3.401, 8.279], [3.031, 3.245, 6.012], [2.905, 7.809, 5.926], [10.458, 3.716, 8.828], [3.7, 9.758, 1.81], [8.396, 5.563, 2.91], [0.158, 5.457, 5.804], [6.619, 2.642, 4.959], [2.233, 3.393, 0.698], [2.931, 5.37, 3.42], [8.49, 8.265, 6.941], [0.308, 7.011, 8.566], [7.93, 2.815, 0.068], [6.311, 8.966, 10.578], [3.349, 9.487, 8.719], [10.411, 0.724, 1.763], [0.28, 8.325, 3.776]], "O": [[2.513, 5.389, 10.414], [7.942, 7.24, 9.966], [1.443, 9.453, 5.459], [2.741, 0.525, 2.681], [1.905, 8.224, 7.853], [4.312, 9.363, 6.512], [4.804, 8.967, 3.446], [6.218, 1.804, 6.87], [4.692, 3.671, 4.927], [1.029, 5.164, 7.752], [10.333, 5.485, 10.038], [0.456, 2.01, 4.805], [10.845, 10.37, 0.134], [10.592, 10.487, 3.462], [0.491, 2.512, 1.584], [1.43, 6.827, 4.72], [3.701, 6.087, 6.992], [9.542, 6.388, 7.102], [4.345, 6.639, 4.337], [8.555, 1.857, 4.794], [9.58, 8.614, 5.213], [5.247, 5.189, 9.333], [9.335, 1.852, 9.401], [8.0, 9.269, 1.059], [4.947, 7.995, 1.096], [1.314, 5.088, 2.056], [3.396, 2.015, 10.607], [4.638, 5.706, 1.965], [4.188, 0.538, 8.605], [6.829, 4.409, 3.732], [10.067, 8.861, 8.254], [1.213, 2.657, 9.583], [5.722, 1.06, 3.903], [9.566, 7.43, 2.587], [6.593, 1.977, 9.496], [6.951, 7.166, 2.979], [6.653, 7.476, 6.225], [9.822, 3.614, 6.795], [4.882, 8.014, 9.271], [7.625, 9.915, 9.233], [7.551, 9.824, 3.578], [9.84, 4.779, 4.177], [6.483, 4.765, 6.812], [3.262, 1.268, 5.474], [1.62, 0.317, 8.394], [3.412, 3.407, 2.514], [1.658, 8.684, 2.154], [2.771, 9.535, 10.733], [6.138, 2.509, 1.277], [8.257, 4.794, 0.958], [8.169, 4.343, 9.15], [3.477, 3.132, 8.024], [9.852, 0.635, 6.827], [8.547, 1.418, 1.515], [7.441, 10.145, 6.414], [1.751, 4.294, 4.853], [5.451, 10.624, 0.822], [0.344, 7.803, 10.604]], "Zn": [[5.444, 3.953, 2.274], [5.153, 1.415, 10.702], [0.764, 6.094, 0.573], [5.666, 5.411, 5.098], [2.866, 5.076, 8.468], [0.127, 0.879, 9.472], [4.002, 1.81, 3.461], [4.598, 0.541, 6.709], [0.585, 9.922, 7.198], [8.317, 4.897, 7.23]]}}, "structure_relaxed_by_dft": {"cubic_cell_side_angstrom": 10.844, "positions_angstrom": {"Al": [[8.105, 8.423, 2.587], [1.231, 9.083, 0.505], [8.508, 5.633, 10.258], [9.911, 2.132, 5.859], [5.177, 7.304, 2.791], [2.763, 1.678, 8.976]], "In": [[5.552, 6.643, 7.794], [4.294, 6.368, 10.803], [6.816, 0.546, 2.24], [8.968, 10.579, 4.937], [9.243, 8.951, 10.215], [5.951, 9.279, 5.133], [7.807, 0.765, 8.058], [1.67, 0.323, 4.421], [0.39, 3.546, 3.321], [5.722, 3.407, 8.292], [3.034, 3.257, 6.016], [2.92, 7.789, 5.914], [10.458, 3.71, 8.808], [3.696, 9.753, 1.803], [8.381, 5.55, 2.908], [0.164, 5.459, 5.792], [6.613, 2.651, 4.951], [2.224, 3.398, 0.692], [2.918, 5.363, 3.421], [8.477, 8.251, 6.946], [0.323, 6.996, 8.557], [7.927, 2.801, 0.073], [6.298, 8.958, 10.559], [3.346, 9.482, 8.689], [10.412, 0.717, 1.761], [0.288, 8.314, 3.776]], "O": [[2.481, 5.388, 10.405], [7.904, 7.229, 9.899], [1.464, 9.429, 5.447], [2.73, 0.531, 2.67], [1.916, 8.188, 7.839], [4.311, 9.363, 6.518], [4.796, 8.972, 3.447], [6.235, 1.824, 6.867], [4.682, 3.671, 4.906], [1.041, 5.144, 7.734], [10.292, 5.473, 10.002], [0.45, 2.0, 4.791], [10.84, 10.353, 0.128], [10.585, 10.463, 3.458], [0.475, 2.521, 1.562], [1.44, 6.813, 4.705], [3.72, 6.065, 6.972], [9.535, 6.378, 7.096], [4.326, 6.653, 4.334], [8.541, 1.848, 4.782], [9.591, 8.601, 5.23], [5.208, 5.185, 9.339], [9.333, 1.864, 9.388], [7.998, 9.234, 1.041], [4.936, 7.991, 1.099], [1.295, 5.088, 2.062], [3.388, 2.014, 10.605], [4.615, 5.709, 1.97], [4.198, 0.544, 8.605], [6.823, 4.412, 3.737], [10.064, 8.848, 8.244], [1.226, 2.654, 9.555], [5.711, 1.046, 3.927], [9.558, 7.414, 2.593], [6.59, 1.959, 9.497], [6.937, 7.156, 2.966], [6.642, 7.467, 6.214], [9.809, 3.604, 6.785], [4.871, 8.006, 9.257], [7.617, 9.908, 9.219], [7.549, 9.804, 3.567], [9.819, 4.77, 4.178], [6.468, 4.769, 6.807], [3.252, 1.276, 5.471], [1.631, 0.313, 8.372], [3.391, 3.409, 2.507], [1.667, 8.66, 2.15], [2.773, 9.509, 10.708], [6.136, 2.506, 1.292], [8.245, 4.791, 0.95], [8.105, 4.325, 9.129], [3.497, 3.127, 8.019], [9.846, 0.63, 6.821], [8.541, 1.391, 1.501], [7.431, 10.132, 6.41], [1.74, 4.281, 4.851], [5.451, 10.606, 0.833], [0.331, 7.786, 10.594]], "Zn": [[5.427, 3.954, 2.277], [5.142, 1.406, 10.691], [0.715, 6.076, 0.585], [5.649, 5.427, 5.102], [2.878, 5.066, 8.465], [0.139, 0.877, 9.465], [3.992, 1.821, 3.466], [4.607, 0.566, 6.702], [0.585, 9.904, 7.176], [8.308, 4.885, 7.205]]}}, "run_times": ["r²SCAN response to a field in our DFT code, 4 runs (100 atoms): 26 to 29 s each on one H100."]}